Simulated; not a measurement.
{"material": "amorphous Si₆₂B₂₆Ge₁₂ oxide", "family": "silicate glasses and oxynitrides", "design": {"base": "Si", "second": "Ge", "second_percent": 12, "third": "B", "third_percent": 26, "fourth": null, "fourth_percent": 0, "nitrogen": 0}, "nominal_atomic_percent": {"B": 9.06, "Ge": 4.18, "O": 65.16, "Si": 21.6}, "method": "One cell of this glass, which learned potentials quenched from the melt and DFT then relaxed. One cell's values scatter about the glass's. Springs kept the hot anions from pairing. So fast a quench leaves more disorder than a real glass has, and the composition may really crystallise or unmix. VASP then calculated the cells in r²SCAN+rVV10 at one k-point, without spin. A cell counts as relaxed if no force is over 0.15 eV/Å. A learned potential proposes how the ions follow a strain or a field, and directions in which it slides are pinned. That can leave one cell's modulus a fifth too high. The moduli are Voigt's averages, an upper bound. Neighbours are counted within 1.32 times the cation's usual distance to its three nearest anions, and their means are over the cations. The mean bond length averages each kind of bond's median. The formation energy is from the elements' crystals and molecules, whose runs had their own cutoff and k-meshes, with no correction. The electrons' responses are plain r²SCAN's. The spectrum is of independent electrons on a finer mesh, with the empty bands raised by HSE06's shift. Tauc's line is fitted where α is 30,000 to 100,000 per cm, and no gap is given where it ends well below the cells' lowest transitions. The index is at 633 nm, from ε∞ in a finite field, with that spectrum's dispersion.", "check_against_measurements": {"summary": "Against measurements on dense films and bulk glasses of oxides and oxynitrides, this method's mean error, and its root-mean-square error in a change, were: density 1% low and 5% (45 cases); Young's modulus 18% low and 21% (29 cases); index 1% high and 3% (34 cases); dielectric constant κ 3% low and 37% (76 cases); Tauc gap 13% low and 23% (31 cases, and 1 with no value). Over amorphous materials of all sorts, they were 1% high and 2% for 50 bond lengths, and 1% high and 13% for 53 coordination numbers. No formation energy or thermal conductivity was compared.", "properties": {"density": {"bar": "met", "least_change_taken_as_resolved": "12%"}, "Young's modulus": {"bar": "missed, with an error in a change of 21% (23% among films), against a bar of 11% and 64% for predicting no change", "least_change_taken_as_resolved": "26%"}, "refractive index": {"bar": "missed, with an error in a change of 4.1% among films, against a bar of 3.5% and 19% for predicting no change", "least_change_taken_as_resolved": "7%"}, "dielectric constant κ": {"bar": "missed, with an error in a change of 37% (45% among films), against a bar of 15% and 90% for predicting no change", "least_change_taken_as_resolved": "45%"}, "Tauc gap": {"bar": "missed, with an error in a change of 23%, against a bar of 9% and 39% for predicting no change", "least_change_taken_as_resolved": "26%"}, "mean bond length": {"bar": "missed, with an error in a change of 2.7% among films, against a bar of 2% and 22% for predicting no change", "least_change_taken_as_resolved": "4%"}, "mean coordination number": {"bar": "missed, with an error in a change of 13% (15% among films), against a bar of 10% and 69% for predicting no change", "least_change_taken_as_resolved": "17%"}}}, "atoms_in_the_cell": {"B": 10, "Ge": 4, "O": 65, "Si": 21}, "density_g_per_cm3": 2.367, "youngs_modulus_gpa": 55.614, "mean_coordination": 3.714, "mean_bond_length_angstrom": 1.58, "formation_energy_ev_per_atom": -2.677, "static_dielectric_constant": 3.835, "refractive_index": 1.487, "tauc_gap_ev": 6.481, "bulk_modulus_gpa": 35.218, "shear_modulus_gpa": 22.483, "electronic_dielectric_constant": 2.186, "hse06_gap_between_levels_at_gamma_ev": 6.68, "failures": [], "structure_from_the_learned_potential": {"cubic_cell_side_angstrom": 11.293, "positions_angstrom": {"B": [[1.883, 3.499, 9.947], [6.941, 9.062, 4.685], [2.198, 11.053, 9.112], [1.634, 4.128, 5.854], [6.904, 0.647, 7.578], [7.551, 10.826, 3.117], [6.183, 3.986, 2.096], [5.401, 7.271, 5.684], [9.57, 2.167, 9.319], [7.903, 10.065, 8.848]], "Ge": [[4.293, 5.798, 2.227], [11.261, 3.679, 7.903], [4.302, 10.458, 7.618], [2.222, 10.132, 5.13]], "O": [[4.175, 7.168, 6.299], [8.949, 9.202, 8.989], [2.878, 6.238, 1.373], [3.698, 10.131, 6.02], [0.307, 4.118, 6.275], [9.469, 2.402, 1.926], [4.106, 5.232, 3.875], [0.418, 6.578, 3.806], [6.903, 2.967, 1.584], [2.072, 7.284, 7.884], [7.039, 1.975, 7.26], [1.904, 9.751, 8.848], [10.775, 10.926, 8.186], [2.102, 8.78, 4.016], [6.73, 9.715, 9.433], [10.223, 2.295, 8.108], [9.582, 7.771, 11.205], [9.876, 4.764, 0.029], [10.783, 8.995, 3.777], [0.787, 6.092, 11.181], [0.466, 1.147, 6.286], [0.278, 4.687, 1.984], [5.921, 8.5, 5.404], [6.815, 4.638, 7.612], [2.063, 3.01, 5.171], [9.94, 1.169, 10.162], [5.61, 4.852, 9.911], [3.765, 5.436, 8.304], [6.517, 4.454, 3.353], [3.204, 3.678, 10.251], [0.921, 3.479, 10.931], [7.634, 8.483, 1.563], [1.555, 3.425, 8.619], [2.415, 5.208, 6.113], [5.109, 4.483, 1.409], [8.365, 2.304, 3.992], [6.247, 7.126, 8.618], [2.312, 7.947, 10.59], [9.951, 4.429, 3.868], [4.464, 9.003, 8.609], [7.179, 0.567, 2.306], [6.621, 10.093, 3.821], [10.441, 4.944, 8.764], [11.203, 2.074, 3.918], [3.33, 0.293, 8.575], [6.1, 6.16, 5.305], [4.812, 3.031, 8.169], [8.894, 10.648, 3.272], [5.772, 11.278, 7.223], [5.288, 7.254, 2.208], [8.128, 5.729, 9.585], [5.499, 3.583, 5.64], [9.611, 6.581, 2.284], [7.385, 6.307, 0.748], [11.279, 7.976, 9.208], [5.536, 8.056, 11.003], [8.68, 3.123, 9.709], [9.838, 10.617, 5.713], [10.757, 10.073, 10.671], [0.931, 9.863, 6.268], [1.305, 0.546, 9.807], [8.262, 8.699, 4.872], [7.963, 11.266, 8.17], [1.999, 0.414, 4.331], [1.046, 8.067, 1.72]], "Si": [[7.923, 2.008, 2.396], [6.345, 7.569, 1.035], [1.132, 1.683, 4.902], [11.036, 0.06, 9.722], [0.159, 4.698, 0.381], [8.692, 7.243, 1.14], [5.539, 4.822, 4.592], [9.254, 4.639, 9.839], [10.106, 8.727, 10.02], [0.774, 8.113, 3.335], [5.745, 8.438, 9.428], [4.308, 4.197, 9.185], [9.488, 9.695, 4.428], [1.788, 7.135, 0.6], [11.112, 10.986, 6.637], [1.592, 8.194, 9.131], [9.852, 2.836, 3.488], [3.094, 6.284, 7.123], [10.685, 5.588, 3.017], [6.678, 5.589, 8.926], [6.056, 3.267, 7.14]]}}, "structure_relaxed_by_dft": {"cubic_cell_side_angstrom": 11.247, "positions_angstrom": {"B": [[1.869, 3.442, 9.907], [6.927, 9.052, 4.648], [2.168, 11.053, 9.115], [1.639, 4.122, 5.819], [6.882, 0.659, 7.556], [7.553, 10.766, 3.022], [6.168, 3.965, 2.032], [5.398, 7.254, 5.64], [9.471, 2.161, 9.262], [7.866, 10.021, 8.822]], "Ge": [[4.26, 5.755, 2.217], [11.21, 3.626, 7.866], [4.265, 10.45, 7.621], [2.214, 10.076, 5.121]], "O": [[4.192, 7.135, 6.286], [8.896, 9.137, 8.951], [2.851, 6.189, 1.357], [3.687, 10.098, 6.019], [0.311, 4.105, 6.25], [9.475, 2.392, 1.88], [4.077, 5.165, 3.857], [0.432, 6.528, 3.819], [6.901, 2.96, 1.501], [2.07, 7.302, 7.822], [7.037, 1.986, 7.234], [1.884, 9.75, 8.838], [10.729, 10.885, 8.179], [2.123, 8.71, 4.02], [6.695, 9.696, 9.43], [10.121, 2.275, 8.043], [9.544, 7.701, 11.165], [9.812, 4.732, 0.053], [10.767, 8.957, 3.791], [0.77, 6.052, 11.127], [0.543, 1.154, 6.313], [0.283, 4.648, 1.991], [5.903, 8.489, 5.36], [6.795, 4.648, 7.574], [2.066, 3.011, 5.118], [9.85, 1.181, 10.128], [5.599, 4.849, 9.878], [3.716, 5.428, 8.308], [6.497, 4.419, 3.298], [3.188, 3.643, 10.221], [0.899, 3.441, 10.886], [7.607, 8.444, 1.569], [1.545, 3.331, 8.578], [2.418, 5.2, 6.086], [5.079, 4.462, 1.363], [8.302, 2.25, 3.912], [6.207, 7.129, 8.583], [2.307, 7.912, 10.539], [9.897, 4.382, 3.865], [4.418, 8.996, 8.615], [7.198, 0.529, 2.165], [6.615, 10.053, 3.741], [10.427, 4.9, 8.76], [11.132, 2.02, 3.939], [3.298, 0.345, 8.567], [6.09, 6.147, 5.227], [4.798, 3.034, 8.133], [8.896, 10.606, 3.219], [5.733, 0.02, 7.22], [5.254, 7.215, 2.235], [8.11, 5.752, 9.541], [5.498, 3.567, 5.606], [9.579, 6.548, 2.303], [7.343, 6.252, 0.776], [11.234, 7.948, 9.17], [5.504, 8.013, 10.985], [8.593, 3.135, 9.65], [9.827, 10.655, 5.669], [10.669, 10.028, 10.657], [0.924, 9.809, 6.264], [1.269, 0.572, 9.827], [8.248, 8.712, 4.881], [7.939, 11.217, 8.135], [1.99, 0.392, 4.301], [1.035, 8.025, 1.719]], "Si": [[7.917, 1.98, 2.296], [6.311, 7.529, 1.061], [1.146, 1.669, 4.887], [10.959, 0.07, 9.721], [0.148, 4.658, 0.387], [8.656, 7.191, 1.153], [5.533, 4.791, 4.548], [9.208, 4.634, 9.808], [10.051, 8.674, 9.987], [0.787, 8.062, 3.339], [5.703, 8.425, 9.42], [4.29, 4.186, 9.164], [9.479, 9.689, 4.415], [1.77, 7.1, 0.588], [11.086, 10.961, 6.634], [1.588, 8.187, 9.083], [9.804, 2.792, 3.468], [3.089, 6.275, 7.098], [10.644, 5.544, 3.031], [6.657, 5.599, 8.889], [6.047, 3.269, 7.11]]}}, "run_times": ["melt and quench on the learned potential PET-MAD-S 1.6 (with VASP's single points, to correct its pressure), 6 runs (98 to 103 atoms): 5,301 to 8,058 s each on 4 vCPUs (AMD EPYC).", "r²SCAN+rVV10 relaxation in VASP, 6 runs (98 to 103 atoms): 464 to 1,131 s each on 16 vCPUs (AMD EPYC, Intel Xeon).", "r²SCAN response to a field in VASP, 4 runs (98 to 103 atoms): 1,162 to 1,714 s each on 16 vCPUs (AMD EPYC, Intel Xeon).", "r²SCAN+rVV10 force constants in VASP, 4 runs (98 to 103 atoms): 1,016 to 1,979 s each on 16 vCPUs (AMD EPYC, Intel Xeon).", "r²SCAN+rVV10 elastic constants in VASP, 6 runs (98 to 103 atoms): 1,697 to 2,116 s each on 16 vCPUs (AMD EPYC).", "HSE06 levels in VASP, 4 runs (98 to 103 atoms): 169 to 249 s each on 16 vCPUs (AMD EPYC).", "r²SCAN optical spectrum in VASP, 4 runs (98 to 103 atoms): 514 to 1,109 s each on 16 vCPUs (AMD EPYC).", "r²SCAN response to a field in VASP (again, by damped steps, as the Born charges had missed their sum rule) (100 atoms): 3,367 s on 16 vCPUs (AMD EPYC)."]}